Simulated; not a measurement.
{"film": "Mo", "face": "Mo(110)", "precursor": "MoF6", "co_reactants": ["Al(CH3)3"], "about": "A calculated cycle of thermal atomic layer deposition (ALD), in growth on one face of the film itself, so it says nothing of nucleation on another material. Its values are calculated, and use a measurement only where they say so. The precursor and the process may never have been tried, and volatility wasn't calculated. * marks an adsorbed species, (g) a gas and (s) a solid. Formulas show which atoms are joined, and no multiple bonds.", "caveat": "In rev-vdW-DF2's tests of this slab with Cl, CO and an adatom, a finer k-mesh than the energies' moved an energy of adsorption by up to 0.03 eV (1.5%), a wider cell (where the site was the same) by 0.02 eV (0.8%), and more held layers by 0.02 eV (0.9%), where the percentages are of those energies' mean size.", "series": ["Thermal ALD on Mo(110) with Al(CH3)3, in which the metal's precursor changes", "Thermal ALD on Mo(110) from MoF6, in which the co-reactant changes", "Thermal ALD from MoF6 and Al(CH3)3, in which the film or its face changes"], "conditions": "MoF6 at 10 Pa for 2 s, then Al(CH3)3 at 100 Pa for 10 s, each followed by 5 s in vacuum. Single Al(CH3)3 units are in equilibrium with larger molecules, which are taken to land as such units with no barrier.", "method": {"slab": "The slab was cut from the crystal at rev-vdW-DF2's lattice (a = 3.149 Å), and is 6.7 Å thick, with its lowest 50% of atoms held.", "dft": "Plane-wave PAW DFT in our DFT code. Each adsorbed fragment and each step was calculated alone on a slab about 11 to 14 Å wide. Learned potentials proposed poses and paths, and rev-vdW-DF2 gave the structures and the adsorbates' harmonic vibrations. r²SCAN+rVV10, optB88-vdW and RPBE are single points on those. optB88-vdW is close kin to rev-vdW-DF2, so their agreement shows little. RPBE has no dispersion, and can leave a molecule unbound on those structures, which acts as a false barrier to its landing, so its kinetics means little for bulky precursors.", "network": "The steps were listed by rule: the loss of each ligand, the scissions of small fragments, chosen transfers of H and of ligands, and the ways to volatile products. A step outside that list may be faster. A metal complex or silane that any of our cycles doses is taken only in the pose in which it lands, even where a step makes it on the face. Some have a form that is lower by 0.2 to about 2 eV, so such a step can be far too slow. No step here joins C* to C2*, which can matter. The co-reactant by itself runs on all this cycle's steps, which depend on the precursor's ligands, so its own deposit, and whether growth counts as self-limited, can differ greatly between cycles on one face.", "rates": "Harmonic transition-state theory, on the adsorbates' own modes less a saddle's lowest, with those under 50 cm⁻¹ raised to that, and ideal gases with their full entropy. There's no tunnelling, and equivalent paths count once. Diffusion and a molecule's landing in its adsorbed state are assumed to have no barrier. An atom joins or leaves a solid, with no barrier, as a bare adatom. On a flat face a lone one usually lies well above the solid, so the last ligand may leave more easily at a real step or island. A metal atom can also do so with one of the face's O, as at a kink, and in a further run with one halogen. Either can give etching, which may or may not be real. Where DFT's layers of a compound film's own elements, or of Al or Zn, gather into islands, atoms also pass straight between those and the solids, which can speed etching as well as growth, though a step's values are a lone adatom's. Other atoms first have to leave theirs.", "simulation": "Our own mean-field rate equations, with 15 sites a nm² and nothing fitted to measurements, ran from the clean face for up to 100 cycles. Residues can go on building up for thousands, so even a growth that isn't marked as still changing may later fall, or stop. By-products never return, one with a metal, Si or B but no C or H leaves no faster than its vapour pressure in that functional allows (where it isn't also a reactant, and the calculated solids and 100 Pa of O2 can make it up; RPBE's is often many powers of ten above the others', and can give false etching), and the face keeps its structure. In a cycle, residues stay on top and block the face, and a solid that their chemical potentials favour is only noted. The precursor was also run by itself, on the steps that all its cycles on this face share, and once more with its metal's carbides, nitrides, oxides and phosphides free to grow and one atomic layer of the film within reach. Any carbon of its own can also become graphite, with no barrier, in a third such run, and in no other. In those three its own O, and its N except on a nitride, are crowded as its other fragments are. No other solid has a surface of its own, so the model can miss the growth of an oxide that ends a real window. The cycles ended sooner only where they repeated exactly, or were very slow to integrate. Any others are marked as still changing if their deposit varied by over 5% plus 0.005 atoms a nm² in the last 30, unless they swing. A swing's mean can depend on the time steps. Bare foreign adatoms that are under 1e-20 a site name no solid, unless the face also holds islands of them, or bare carbon chains.", "crowding": "A fragment's binding weakens as in DFT's layers of it, or of one with the same two or more atoms other than H, and steeply beyond the densest, which a small cell can make too sharp for a large ligand. Any other, and NH3, is raised by the layer's spreading pressure times its van der Waals footprint, and if it's volatile by at most its binding. Any attraction in DFT's layers is left out, unless single atoms gather into islands. A gas with a calculated vapour pressure counts as volatile above 1e-4 Pa, a sharp switch that can itself start or stop the growth. Only this cycle's own layers lend their curves, so another cycle on this face may crowd the same fragment differently. A molecule that may lie on top of the layer takes almost no room, so one that evaporates slowly can pile up past a layer. A metal complex's saddle is raised as its reactants are, and any other by the mean of its two sides. There are no hydrogen bonds between unlike species, so NH3 and H2O are hindered too much. In 5678 of our rev-vdW-DF2 calculations of a fragment or a saddle in a layer of another, made after this rule was chosen, the mean rise was 0.52 eV, and 0.80 eV by this rule, whose mean error was 0.50 eV (77% of the rises' mean size). 40% of those layers were of O, CO, Cl or F, and 75% on pure metals. A full layer can jam, since a step's products need their whole size in it, which can give a false lack of growth. Growth can be very sensitive to those sizes: making one residue 7% smaller cut one cycle's a hundredfold, and giving fragments that differ only in H their own sizes, in place of one, moved some onsets by over 200 K, in several functionals alike. The model also assumes that H crowds only H, that bare metal atoms crowd only each other, that a co-reactant's own O, N, halogen, Si, B, Al or Zn species crowd only each other (but for O beside a halide or oxide precursor), and that all the rest crowd each other. In DFT's layers those groups do crowd each other. The assumption stands in for a real layer's defects and for reactions on top of it, so the groups' amounts can add up to more than a real face holds. One further run has a single group."}, "checks_against_measurements": ["This model missed our pass mark against published processes (70% of each outcome right, and temperatures within 50 K, better than guessing their median and 75% in order). So did an earlier version, whose cases guided its changes. It ran at its own doses, on flat faces, and is fitted to no case, but wasn't built blind to any. Growth counted, self-limited or not, at any temperature that the paper tried, unless one foreign solid stayed favoured. The figures are rev-vdW-DF2's. Its new cases are too few for a pass. Of 6 processes that grew the metal, it grew it in 3, but all of those are just old cases with one more dose. In 6 that grew an oxide or a nitride, it grew no metal, but nothing else either. For 7 precursors, its temperatures of decomposition were a mean 219 K from the published ones (42% of the absolute temperature; +162 K with its sign), or 120 K (23%; +40 K) if their carbon can become graphite, against 85 K for guessing their median. Many of the published ones are only upper bounds, and one is disputed. On the old cases, which are no test of the changes, it grew the metal in 19 of the 24 that did (RPBE in 4, and rev-vdW-DF2 in 2 if every adsorbate crowds every other), and wrongly in 3 of the 11 that didn't. It was off by 78 K (16%; +58 K) in 18 lowest reported temperatures of growth, against 47 K for guessing, and by 267 K (50%; +255 K) in 8 of decomposition, or 126 K (24%; +37 K) with graphite, against 86 K. Temperatures outside 50 to 650 °C count as those ends, and without graphite 9 of the 15 precursors didn't decompose below 650 °C. Most of the processes that grew the metal burn the ligands of Ru, Rh or Ir, and none confirms the model's growth from a chloride, or of a silicide or an aluminide.", "Against the tabulated enthalpies of 26 whole reactions of 12 precursors (halides, carbonyls and RuO₄), for each molecule of precursor, the mean absolute error was 1.57 eV (47% of the mean size) in rev-vdW-DF2, 1.59 (47%) in r²SCAN+rVV10, 1.94 (57%) in optB88-vdW and 1.76 (52%) in RPBE. Every one was too far uphill in every method, so the methods' spread doesn't show this error. VASP repeated three of them in all but RPBE, and was a further 0.05 to 0.36 eV uphill (2% to 13% of the error). In rev-vdW-DF2, 93 differences between them of over 0.3 eV (5.1 on average) were 15% off, and 95% had the right sign. So rev-vdW-DF2 missed our pass mark (0.5 eV and 15%). For 3 that burn two precursors' ligands, the mean absolute error was 5.53 eV (8.9% of the mean size) in rev-vdW-DF2, 4.46 (7.1%) in r²SCAN+rVV10, 5.67 (9.1%) in optB88-vdW and 4.88 (7.8%) in RPBE. So rev-vdW-DF2 missed our pass mark (the same).", "Against 15 barriers of small molecules on Ru, Rh, Ir and NiAl, derived from measurements (three are those of functionals that match molecular beams, one of them RPBE), the mean absolute error was 0.41 eV (46% of the mean size) in rev-vdW-DF2, 0.50 (55%) in r²SCAN+rVV10, 0.35 (39%) in optB88-vdW and 0.16 (18%) in RPBE. On average rev-vdW-DF2 put the 7 from the gas 0.56 eV (77%) too low, the 5 splittings on the surface 0.29 eV (31%) too low and the 3 recombinations 0.28 eV (22%) too high. In rev-vdW-DF2, 29 differences between them of over 0.2 eV (0.87 on average) were 58% off, and 86% had the right sign. So rev-vdW-DF2 missed our pass mark (0.2 eV and 25%, with differences under 50% off and 85% right in sign). RPBE met it. Trends between faces are barely tested. No measured case had a halogen, a precursor or a large ligand, or was on Mo or a silicide.", "Against 9 binding energies of H, O and small molecules on Ru, Rh and Ir, derived from measurements, the mean absolute error was 0.33 eV (29% of the mean size) in rev-vdW-DF2, 0.49 (43%) in r²SCAN+rVV10, 0.33 (29%) in optB88-vdW and 0.29 (25%) in RPBE. In rev-vdW-DF2, all of them were too strong. RPBE's error is mostly that of NH₃ and two alkanes, which it binds too weakly or not at all. In rev-vdW-DF2, 7 differences between them of over 0.2 eV (0.61 on average) were 25% off, and 100% had the right sign. So rev-vdW-DF2 missed our pass mark (0.2 eV and 25%, with differences under 50% off and 85% right in sign). Trends between faces are barely tested. No measured case had a halogen, a precursor or a large ligand, or was on Mo or a compound."], "this_network": {"fragments": 40, "steps": {"with a saddle": 44, "with no saddle on their lowest proposed path": 7, "with an estimated top": 8, "dropped, since a fragment of theirs falls apart by itself": 1, "left out for want of a value": 1}, "layers": 10, "left_out": ["MoF6* + H* → MoF5* + HF*"]}, "how_steps_are_given": "Each functional's list is the reaction energy and the barrier (electronic, in eV), and log10 of the rate constant per second at 200, 300 and 400 °C. All are for the bare face, and count from reactants that lie apart, so crowding changes them. A rate is the constant times each reactant's coverage, and a landing's is for one site at its dose's pressure. The bonds and the prefactor are rev-vdW-DF2's, and the prefactor goes with the electronic barrier at 300 °C. The lists of fastest steps rank only scissions, chosen transfers and desorption, and not additions or most other reverse steps, which may be faster.", "cycle": {"simulation": "rev-vdW-DF2's at 400 °C", "outcome": "no growth of Mo, with solid C favoured", "route": "A closed route for one unit of film, which doesn't run at any useful rate. It's pieced together from the commonest steps in any of that simulation's cycles, with a preference for taking up a co-reactant and for ordinary by-products.", "net": {"reaction": "MoF6(g) + 6 Al(CH3)3(g) → Mo(s) + 6 Al(CH3)2F(g) + 3/2 C2H4(g) + 3 CH4(g)", "electronic energy, and free energy at 200, 300 and 400 °C with each gas at 1 bar, in eV": {"rev-vdW-DF2": [-7.66, -9.68, -10.11, -10.52], "r²SCAN+rVV10": [-7.57, -9.58, -10.01, -10.42], "optB88-vdW": [-7.6, -9.62, -10.04, -10.45], "RPBE": [-7.62, -9.64, -10.06, -10.48]}, "agreement": "The functionals agree on the sign at 300 °C, where they differ by up to 0.10 eV, or 1% of its mean size.", "by_other_methods": {"about": "Enthalpy at 298 K, partly from measurement. The gases and the solid's free atoms are in each method, in Gaussians, with rev-vdW-DF2's vibrations. The atoms condense by their elements' measured enthalpies of sublimation (CRC Handbook, 2000), and a compound forms from its elements in rev-vdW-DF2. It has no spin–orbit coupling, whose lowering of a heavy atom would put deposition further downhill. No rate or simulation uses it. Against the tabulated enthalpies of 12 reductions of gaseous halides and oxides by H₂, the mean absolute error was 0.46 eV (20% of the mean size) in ωB97M-V, 0.55 (23%) in ωB97M(2) and 0.35 (15%) in CCSD(T). So ωB97M-V missed our pass mark (0.5 eV and 15%). On the 26 reactions by which the slabs' methods were checked, the mean absolute error was 0.72 eV (21% of the mean size) in ωB97M-V, 0.85 (25%) in ωB97M(2) and 0.32 (9.4%) in CCSD(T). On the 3 that burn ligands, the mean absolute error was 1.68 eV (2.7% of the mean size) in ωB97M-V, 1.68 (2.7%) in ωB97M(2) and 0.32 (2.1%) in CCSD(T) (on the 1 that gave a value). No scored case had Rh or Ir.", "enthalpy_at_25_°C_eV": {"CCSD(T)": -10.21, "ωB97M-V": -9.48, "ωB97M(2)": -9.12}}}, "doses": [{"dose": "MoF6", "sum": "MoF6(g) + Al(CH3)2* → Mo(s) + Al(CH3)2F(g) + 5 F*", "steps": [{"step": "MoF6(g) → MoF6*", "rev-vdW-DF2": [-2.59, 0.0, 3.7, 3.7, 3.7], "r²SCAN+rVV10": [-3.37, 0.0, 3.7, 3.7, 3.7], "optB88-vdW": [-2.81, 0.0, 3.7, 3.7, 3.7], "RPBE": [-1.46, 0.0, 3.7, 3.7, 3.7]}, {"step": "MoF6* + Al(CH3)2* → MoF5* + Al(CH3)2F*", "note": "Its top isn't a converged saddle, but is held where a learned potential's was.", "rev-vdW-DF2": [-2.28, 0.0, 13.0, 13.1, 13.1], "r²SCAN+rVV10": [-2.3, 0.0, 13.0, 13.1, 13.1], "optB88-vdW": [-2.25, 0.0, 13.0, 13.1, 13.1], "RPBE": [-2.04, 0.0, 12.0, 11.9, 11.9], "log10_prefactor": 13.1}, {"step": "MoF5* → MoF4* + F*, with no saddle by assumption", "note": "Many starts of MoF5* fell apart as they relaxed on the learned potential PET-MAD, so the simulation lets it split and rejoin with no saddle, beside any path that has one. DFT didn't test that.", "reaction_energy_eV": {"rev-vdW-DF2": -0.63, "r²SCAN+rVV10": -0.6, "optB88-vdW": -0.64, "RPBE": -0.44}}, {"step": "MoF4* → MoF3* + F*", "rev-vdW-DF2": [-0.1, 0.51, 7.5, 8.5, 9.1], "r²SCAN+rVV10": [-0.07, 0.53, 7.3, 8.3, 9.0], "optB88-vdW": [-0.1, 0.49, 7.7, 8.6, 9.3], "RPBE": [-0.23, 0.56, 7.0, 8.0, 8.7], "bonds_at_the_saddle": "Mo–F 2.97 Å", "log10_prefactor": 12.9}, {"step": "Al(CH3)2F* → Al(CH3)2F(g)", "rev-vdW-DF2": [1.75, 1.75, -0.2, 2.9, 5.1], "r²SCAN+rVV10": [2.06, 2.06, -3.5, 0.2, 2.8], "optB88-vdW": [1.75, 1.75, -0.3, 2.9, 5.0], "RPBE": [0.82, 0.82, 9.7, 11.1, 12.0], "log10_prefactor": 18.3}, {"step": "MoF3* → MoF2* + F*", "rev-vdW-DF2": [-0.44, 0.35, 9.0, 9.7, 10.1], "r²SCAN+rVV10": [-0.51, 0.34, 9.2, 9.8, 10.2], "optB88-vdW": [-0.47, 0.33, 9.2, 9.8, 10.3], "RPBE": [-0.25, 0.53, 7.1, 8.1, 8.8], "bonds_at_the_saddle": "Mo–F 2.26 Å", "log10_prefactor": 12.8}, {"step": "MoF2* → MoF* + F*", "rev-vdW-DF2": [0.3, 0.93, 4.0, 5.7, 6.9], "r²SCAN+rVV10": [0.25, 0.94, 3.9, 5.6, 6.8], "optB88-vdW": [0.3, 0.93, 4.0, 5.7, 7.0], "RPBE": [0.15, 0.79, 5.5, 6.9, 8.0], "bonds_at_the_saddle": "Mo–F 2.29 Å", "log10_prefactor": 13.9}, {"step": "MoF* → Mo* + F*", "rev-vdW-DF2": [0.16, 0.58, 6.5, 7.6, 8.3], "r²SCAN+rVV10": [0.12, 0.62, 6.1, 7.2, 8.0], "optB88-vdW": [0.13, 0.55, 6.8, 7.8, 8.5], "RPBE": [0.41, 0.72, 5.0, 6.3, 7.3], "bonds_at_the_saddle": "Mo–F 2.80 Å", "log10_prefactor": 12.7}, {"step": "Mo* → Mo(s)", "reaction_energy_eV": {"rev-vdW-DF2": -1.12, "r²SCAN+rVV10": -1.18, "optB88-vdW": -1.03, "RPBE": -0.99}}]}, {"dose": "Al(CH3)3", "sum": "6 Al(CH3)3(g) + 5 F* → 5 Al(CH3)2F(g) + Al(CH3)2* + 3/2 C2H4(g) + 3 CH4(g)", "steps": [{"step": "Al(CH3)3(g) → Al(CH3)3*", "times": "6", "rev-vdW-DF2": [-1.86, 0.0, 5.0, 4.9, 4.9], "r²SCAN+rVV10": [-2.17, 0.0, 5.0, 4.9, 4.9], "optB88-vdW": [-1.77, 0.0, 5.0, 4.9, 4.9], "RPBE": [-0.57, 0.0, 4.7, 3.7, 3.1]}, {"step": "Al(CH3)3* → Al(CH3)2* + CH3*", "note": "Its lowest proposed path had no saddle. Any further barrier is the height of a pose on that path over the lowest one.", "rev-vdW-DF2": [-0.53, 0.0, 13.0, 13.1, 13.1], "r²SCAN+rVV10": [-0.52, 0.0, 13.0, 13.1, 13.1], "optB88-vdW": [-0.49, 0.0, 13.0, 13.1, 13.1], "RPBE": [-0.64, 0.0, 13.0, 13.1, 13.1], "log10_prefactor": 13.1}, {"step": "Al(CH3)3* + F* → Al(CH3)3F*", "times": "5", "note": "Its top isn't a converged saddle, but is held where a learned potential's was.", "rev-vdW-DF2": [0.17, 0.17, 11.4, 11.8, 12.1], "r²SCAN+rVV10": [0.23, 0.23, 10.7, 11.3, 11.7], "optB88-vdW": [0.1, 0.1, 12.0, 12.3, 12.6], "RPBE": [-0.03, 0.01, 13.0, 13.1, 13.1], "log10_prefactor": 13.3}, {"step": "Al(CH3)3F* → Al(CH3)2F* + CH3*", "times": "5", "note": "Its lowest proposed path had no saddle. Any further barrier is the height of a pose on that path over the lowest one. In DFT further bonds parted beyond its top.", "rev-vdW-DF2": [-1.09, 0.0, 13.0, 13.1, 13.1], "r²SCAN+rVV10": [-1.12, 0.0, 13.0, 13.1, 13.1], "optB88-vdW": [-1.02, 0.0, 13.0, 13.1, 13.1], "RPBE": [-1.03, 0.0, 13.0, 13.1, 13.1], "log10_prefactor": 13.1}, {"step": "Al(CH3)2F* → Al(CH3)2F(g)", "times": "5", "values": "as above"}, {"step": "CH3* → CH2* + H*", "times": "3", "rev-vdW-DF2": [-0.24, 7.5, 8.5, 9.2], "r²SCAN+rVV10": [-0.32, 0.68, 7.2, 8.2, 9.0], "optB88-vdW": [-0.21, 0.69, 7.1, 8.2, 8.9], "RPBE": [-0.2, 0.69, 7.2, 8.2, 9.0], "bonds_at_the_saddle": "C–H 1.59 Å", "log10_prefactor": 14.3}, {"step": "2 CH2* → C2H4*", "times": "3/2", "rev-vdW-DF2": [0.08, 0.96, 0.5, 2.4, 3.7], "r²SCAN+rVV10": [0.2, 1.12, -1.2, 1.0, 2.5], "optB88-vdW": [0.05, 0.94, 0.7, 2.6, 3.8], "RPBE": [0.06, 0.99, 0.2, 2.1, 3.5], "bonds_at_the_saddle": "C–C 2.14 Å", "log10_prefactor": 10.8}, {"step": "C2H4* → C2H4(g)", "times": "3/2", "rev-vdW-DF2": [1.79, 1.79, -2.3, 1.1, 3.4], "r²SCAN+rVV10": [2.04, 2.04, -4.9, -1.0, 1.6], "optB88-vdW": [1.66, 1.66, -0.9, 2.2, 4.4], "RPBE": [0.95, 0.95, 6.7, 8.5, 9.7], "log10_prefactor": 16.9}, {"step": "CH3* + H* → CH4*", "times": "3", "rev-vdW-DF2": [0.81, 1.49, -2.4, 0.4, 2.4], "r²SCAN+rVV10": [0.96, 1.61, -3.6, -0.6, 1.6], "optB88-vdW": [0.68, 1.48, -2.3, 0.5, 2.5], "RPBE": [0.33, 1.39, -1.3, 1.3, 3.2], "bonds_at_the_saddle": "C–H 1.37 Å", "log10_prefactor": 13.6}, {"step": "CH4* → CH4(g)", "times": "3", "rev-vdW-DF2": [0.12, 0.12, 11.2, 11.2, 11.2], "r²SCAN+rVV10": [0.16, 0.16, 10.8, 10.9, 10.9], "optB88-vdW": [0.16, 0.16, 10.8, 10.9, 11.0], "RPBE": [-0.08, 0.0, 13.0, 13.0, 12.7], "log10_prefactor": 12.3}]}]}, "competing_reactions": {"fastest_steps_of_each_reactant_and_ligand": {"MoF6*": [{"step": "MoF6* + Al(CH3)2* → MoF5* + Al(CH3)2F*", "values": "as above"}, {"step": "MoF6* + Al(CH3)3* → Al(CH3)3F* + MoF5*", "note": "Its top isn't a converged saddle, but is held where a learned potential's was.", "rev-vdW-DF2": [-1.72, 0.0, 13.0, 13.1, 13.1], "r²SCAN+rVV10": [-1.7, 0.0, 13.0, 13.1, 13.1], "optB88-vdW": [-1.71, 0.0, 13.0, 13.1, 13.1], "RPBE": [-1.65, 0.0, 12.8, 12.8, 12.8], "log10_prefactor": 13.1}, {"step": "MoF6* + Al* → MoF5* + AlF*", "rev-vdW-DF2": [-2.55, 0.25, 10.2, 10.6, 10.9], "r²SCAN+rVV10": [-2.55, 0.28, 9.9, 10.4, 10.8], "optB88-vdW": [-2.48, 0.2, 10.7, 11.1, 11.3], "RPBE": [-2.57, 0.09, 11.8, 12.0, 12.1], "bonds_at_the_saddle": "Mo–F 2.11 Å, F–Al 2.42 Å", "log10_prefactor": 12.8}, {"step": "MoF6* → MoF6(g)", "rev-vdW-DF2": [2.59, 2.59, -11.7, -7.1, -3.8], "r²SCAN+rVV10": [3.37, 3.37, -20.0, -13.9, -9.7], "optB88-vdW": [2.81, 2.81, -14.0, -8.9, -5.4], "RPBE": [1.46, 1.46, 0.3, 2.9, 4.6], "log10_prefactor": 15.7}], "Al(CH3)3*": [{"step": "Al(CH3)3* → Al(CH3)2* + CH3*", "values": "as above"}, {"step": "MoF6* + Al(CH3)3* → Al(CH3)3F* + MoF5*", "values": "as above"}, {"step": "Al(CH3)3* → Al(CH3)3(g)", "rev-vdW-DF2": [1.86, 1.86, -0.5, 2.9, 5.3], "r²SCAN+rVV10": [2.17, 2.17, -3.8, 0.2, 3.0], "optB88-vdW": [1.77, 1.77, 0.4, 3.7, 6.0], "RPBE": [0.57, 0.57, 13.0, 13.1, 13.1], "log10_prefactor": 19.3}], "CH3*": [{"step": "CH3* → CH2* + H*", "values": "as above"}, {"step": "CH3* → CH3(g)", "rev-vdW-DF2": [2.68, 2.68, -11.1, -6.3, -2.9], "r²SCAN+rVV10": [2.65, 2.65, -10.8, -6.0, -2.7], "optB88-vdW": [2.58, 2.58, -10.0, -5.3, -2.1], "RPBE": [2.04, 2.04, -4.3, -0.7, 1.9], "log10_prefactor": 17.3}]}, "the_precursor_alone": {"about": "One dose and purge of the precursor on the clean face at 400 °C, in rev-vdW-DF2's simulation.", "gases_given_off_less_taken_up_per_nm2": {"MoF6(g)": -2.5, "MoF5(g)": 0.13, "MoF4(g)": 0.0062}, "left_on_each_nm2": {"F*": 14}, "one_of_its_routes": "MoF6(g) → Mo(s) + 6 F*", "steps": [{"step": "MoF6(g) → MoF6*", "values": "as above"}, {"step": "MoF6* → MoF5* + F*", "rev-vdW-DF2": [-1.88, 6.2, 7.4, 8.3], "r²SCAN+rVV10": [-1.93, 0.56, 7.2, 8.2, 9.0], "optB88-vdW": [-1.82, 0.61, 6.7, 7.8, 8.6], "RPBE": [-1.62, 0.3, 10.0, 10.5, 10.9], "bonds_at_the_saddle": "Mo–F 3.35 Å", "log10_prefactor": 13.1}, {"step": "MoF5* → MoF4* + F*, with no saddle by assumption", "values": "as above"}, {"step": "MoF4* → MoF3* + F*", "values": "as above"}, {"step": "MoF3* → MoF2* + F*", "values": "as above"}, {"step": "MoF2* → MoF* + F*", "values": "as above"}, {"step": "MoF* → Mo* + F*", "values": "as above"}, {"step": "Mo* → Mo(s)", "values": "as above"}]}, "by_thermodynamics": {"about": "Each reactant's most favourable overall reaction by itself or with the film, whatever its rate, among the calculated solids and this network's gases, by rev-vdW-DF2's free energy at 300 °C.", "MoF6": "none", "Al(CH3)3": {"reaction": "9 Mo(s) + Al(CH3)3(g) → Mo3Al(s) + 3 Mo2C(s) + 9/2 H2(g)", "electronic energy, and free energy at 200, 300 and 400 °C with each gas at 1 bar, in eV": {"rev-vdW-DF2": [-1.52, -3.78, -4.08, -4.39], "r²SCAN+rVV10": [-1.05, -3.31, -3.6, -3.91], "optB88-vdW": [-1.21, -3.47, -3.77, -4.08], "RPBE": [-0.38, -2.64, -2.94, -3.25]}, "agreement": "The functionals agree on the sign at 300 °C, where they differ by up to 1.14 eV, or 32% of its mean size."}}, "decomposition_in_the_gas": {"method": "Single points in Gaussian bases in our DFT code, on PBE0-D3(BJ) structures, for the single steps that a search with the learned potential OrbMol-v2 found likeliest. Saddles have transition-state theory's rates, and bonds that break without one a ceiling, from rejoining at every collision. The rates are for 10 Pa of the vapour in 100 Pa of N2, and are forward ones alone, so less is lost where the products rejoin. Surfaces, chains and routes of several steps aren't counted, and can be far faster. Against 5 measured rates of silanes' and aluminium alkyls' eliminations at high pressure, the rates were off by a mean factor of 18.1 in ωB97M-V, 19.8 in PBE0-D3(BJ) and 86.0 in r²SCAN-D4. As free-energy barriers, in ωB97M-V, 8 differences between them of over 0.2 eV (0.68 on average) were 29% off, and 100% had the right sign. So ωB97M-V missed our pass mark (tenfold, with differences under 50% off and 85% right in sign). No transition metal's rate was checked, nor the slowing at low pressure. These rates aren't in the simulation.", "MoF6": {"fastest_at_400_°C": "MoF6 → MoF5 + F", "log10 of a ceiling on the calculated channels' forward rate per second at 200, 300 and 400 °C": {"ωB97M-V": [-19.4, -12.8, -8.2], "PBE0-D3(BJ)": [-20.0, -13.2, -8.6], "r²SCAN-D4": [-26.0, -18.2, -12.8], "ωB97M(2)": [-21.4, -14.5, -9.6], "CCSD(T)": [-19.9, -13.2, -8.6]}}, "Al(CH3)3": {"fastest_at_400_°C": "Al(CH3)3 → Al(CH3)2 + CH3", "log10 of a ceiling on the calculated channels' forward rate per second at 200, 300 and 400 °C": {"ωB97M-V": [-21.6, -14.8, -9.9], "PBE0-D3(BJ)": [-18.9, -12.6, -8.1], "r²SCAN-D4": [-17.6, -11.4, -7.1], "ωB97M(2)": [-21.1, -14.3, -9.6], "CCSD(T)": [-20.3, -13.7, -9.0]}}}}, "simulated_growth": {"about": "Simulated every 25 °C. Growth is the metal's atoms a nm² in the last cycle, and counts from 0.15. It's unlimited, as in chemical vapour deposition, if it's over 30 or if a dose of the precursor by itself still deposits over a quarter as much after 200 to 1,900 s of it, on the shared steps, which lack any traps or routes that this cycle's add. That deposit may then still be changing, by tenfold or more. What one reactant deposits otherwise is named at about that share, and etching is a net loss of the metal. Such rates assume an endless supply of gas. Self-limited growth needn't be saturated, since the cycle may clear the residues that stop a reactant by itself. A window is where growth is self-limited, the metal's share of the deposit is within 9 at.% of the film's, the precursor doesn't go on depositing with its residues, and no foreign solid is named. One is named only if it's favoured at the end of every dose (in unlimited growth, of the precursor's), among the elements and the incomplete set of compounds, nearly all binary, that were calculated. The face also has to hold over one atom a nm² of each of its foreign elements, even if only in whole ligands, so a solid may be favoured within a window too. Of several, the one that gains most for each of its atoms is named, though another may be more stable. All four functionals put every checked deposition from a halide, a carbonyl or RuO4 too far uphill, by about half of its enthalpy's mean size, so a lack of growth, or etching, may be false even where they agree.", "rev-vdW-DF2": {"outcomes": {"50 to 650 °C": "no growth of Mo, with solid C favoured"}, "°C": [100, 150, 200, 250, 300, 350, 400], "Mo in a cycle": [0, 0, 0, 0, 0, 0, 0], "Mo from the precursor alone": [0, 0, 0, 0, 0, 0, 0], "at_400_°C_where_the_cycles_give_no_growth": {"left_on_each_nm2": {"Al(CH3)*": 6.8, "C2*": 6.7, "C*": 0.98, "Al*": 0.21}}}, "r²SCAN+rVV10": {"outcomes": {"50 to 650 °C": "no growth of Mo, with solid C favoured"}, "°C": [100, 150, 200, 250, 300, 350, 400], "Mo in a cycle": [0, 0, 0, 0, 0, 0, 0], "Mo from the precursor alone": [0, 0, 0, 0, 0, 0, 0], "at_400_°C_where_the_cycles_give_no_growth": {"left_on_each_nm2": {"Al(CH3)*": 8.0, "C2*": 7.0, "Al*": 0.84, "C*": 0.44}}}, "optB88-vdW": {"outcomes": {"50 to 650 °C": "no growth of Mo, with solid C favoured"}, "°C": [100, 150, 200, 250, 300, 350, 400], "Mo in a cycle": [0, 0, 0, 0, 0, 0, 0], "Mo from the precursor alone": [0, 0, 0, 0, 0, 0, 0], "at_400_°C_where_the_cycles_give_no_growth": {"left_on_each_nm2": {"Al(CH3)*": 8.9, "C2*": 6.7, "C*": 1.0, "Al*": 0.23}}}, "RPBE": {"outcomes": {"50 to 650 °C": "no growth of Mo, with solid C favoured"}, "°C": [100, 150, 200, 250, 300, 350, 400], "Mo in a cycle": [0, 0, 0, 0, 0, 0, 0], "Mo from the precursor alone": [0, 0, 0, 0, 0, 0, 0], "at_400_°C_where_the_cycles_give_no_growth": {"left_on_each_nm2": {"C2*": 6.9, "Al*": 1.1, "C*": 0.56, "Al(CH3)*": 0.16}}}, "rev-vdW-DF2, if every adsorbate crowds every other": {"50 to 125 °C": "no growth of Mo", "150 to 400 °C": "no growth of Mo, with solid MoF3 favoured", "425 to 650 °C": "no growth of Mo"}, "rev-vdW-DF2, if a metal atom can join or leave the film with one halogen, as at a kink": {"50 to 650 °C": "no growth of Mo, with solid C favoured"}}, "one_simulated_cycle": {"about": "Cycle 100 of rev-vdW-DF2's simulation at 400 °C, on each nm². Only the largest amounts are given.", "doses": [{"dose": "MoF6", "gases_given_off_less_taken_up": {"MoF6(g)": -0.018, "MoF5(g)": 0.018, "Al(CH3)2F(g)": 0.018}, "left_after_its_purge": {"Al(CH3)*": 6.8, "C2*": 6.7, "C*": 0.98, "Al*": 0.21}}, {"dose": "Al(CH3)3", "gases_given_off_less_taken_up": {"Al(CH3)3(g)": -0.014, "CH3(g)": 0.011}, "left_after_its_purge": {"Al(CH3)*": 6.8, "C2*": 6.7, "C*": 0.98, "Al*": 0.21}}]}, "simulated_window_up_to_400_°C": {"rev-vdW-DF2": "none", "r²SCAN+rVV10": "none", "optB88-vdW": "none", "RPBE": "none", "agreement": "No functional has one.", "rev-vdW-DF2, if every adsorbate crowds every other": "none", "rev-vdW-DF2, if the steps whose tops weren't found have no barrier": "none", "rev-vdW-DF2, if a metal atom can join or leave the film with one halogen, as at a kink": "none"}}